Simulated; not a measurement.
{"material": "amorphous Ge₂₀Sb₁₃Te₆₇", "nominal_atomic_percent": {"Ge": 20.0, "Sb": 13.0, "Te": 67.0}, "how_its_cells_were_made": "A learned potential (a NEP) cooled 6 melts of about 100 atoms (starting temperature 1200 K) at 0.7 to 2.1 K/ps, under 0.3 GPa, and another, PET-MAD, annealed them. VASP, in r²SCAN+rVV10 without spin, then relaxed each glass's atoms and volume at 0 K. The melts were cooled under a load, which was chosen to bring six trial glasses near their measured densities. So fast a quench leaves more disorder than a real glass has, and the composition may really crystallise or unmix.", "remarks": ["Some of these results are doubtful; see the notes after them."], "cell": "Number 4 of 5. One cell's values scatter about the glass's.", "atoms_in_the_cell": {"Ge": 20, "Sb": 12, "Te": 66}, "structure": {"method": "A learned potential's quench, last relaxed in r²SCAN+rVV10 by our DFT code.", "cubic_cell_side_angstrom": 14.912, "positions_angstrom": {"Ge": [[4.02, 3.72, 0.63], [2.25, 7.25, 3.03], [12.78, 6.36, 9.69], [2.17, 3.96, 4.16], [6.13, 4.48, 12.08], [3.13, 3.57, 8.16], [14.1, 3.35, 7.19], [9.29, 14.11, 14.9], [10.15, 14.03, 5.52], [13.86, 1.41, 2.87], [8.04, 5.69, 5.91], [7.25, 9.83, 11.01], [13.21, 8.85, 12.92], [0.76, 0.53, 9.23], [1.28, 9.89, 0.64], [9.15, 4.67, 2.88], [8.7, 1.92, 8.21], [10.82, 3.45, 14.89], [9.4, 10.33, 0.68], [10.09, 4.23, 11.04]], "Sb": [[0.91, 0.3, 14.89], [12.68, 7.13, 1.96], [3.66, 12.25, 13.7], [3.66, 7.35, 13.92], [10.87, 11.54, 11.68], [6.34, 14.39, 6.51], [13.11, 10.27, 7.91], [2.91, 12.3, 4.89], [5.05, 10.84, 8.06], [0.26, 7.14, 6.21], [12.87, 14.22, 11.0], [6.65, 11.62, 3.38]], "Te": [[7.99, 12.08, 5.89], [5.01, 3.05, 6.18], [10.5, 8.72, 12.5], [10.55, 14.56, 8.22], [1.45, 1.71, 6.94], [1.78, 5.02, 1.62], [6.05, 8.01, 9.35], [12.54, 0.99, 5.18], [1.74, 4.39, 12.33], [13.49, 11.2, 14.26], [4.86, 14.11, 3.95], [6.75, 5.31, 3.66], [12.31, 11.56, 5.33], [9.7, 12.64, 2.1], [13.92, 1.94, 10.57], [9.37, 11.03, 9.26], [14.22, 13.36, 8.68], [11.57, 0.46, 14.24], [3.27, 13.02, 7.59], [3.83, 8.72, 1.58], [9.95, 6.07, 0.82], [10.46, 8.2, 9.76], [4.49, 1.4, 9.15], [0.06, 8.61, 3.5], [3.99, 5.61, 11.01], [5.32, 14.63, 13.68], [12.26, 7.81, 6.78], [14.43, 4.48, 4.73], [10.41, 4.81, 5.17], [14.24, 7.0, 14.49], [9.21, 2.32, 12.59], [5.92, 11.0, 14.86], [6.22, 8.63, 13.46], [2.24, 12.44, 1.22], [1.67, 1.32, 2.76], [12.15, 5.25, 12.22], [0.93, 9.92, 7.15], [0.38, 5.32, 8.72], [13.3, 14.2, 1.26], [10.0, 8.76, 4.58], [8.15, 8.2, 6.64], [10.71, 3.81, 8.52], [14.13, 13.59, 4.97], [6.73, 2.09, 11.13], [13.28, 3.55, 1.36], [8.6, 12.64, 12.83], [8.1, 5.98, 11.16], [0.09, 13.08, 12.57], [6.16, 4.96, 14.71], [7.94, 9.03, 2.64], [2.18, 9.57, 12.96], [2.75, 0.02, 10.86], [8.03, 13.71, 9.28], [4.67, 2.15, 2.49], [7.2, 0.78, 0.63], [4.64, 10.06, 4.78], [11.92, 9.83, 1.72], [3.17, 6.46, 5.3], [14.37, 8.42, 10.63], [3.25, 2.3, 13.46], [6.83, 4.34, 7.84], [9.64, 2.22, 2.12], [14.26, 2.6, 13.79], [5.58, 11.92, 10.66], [3.31, 8.8, 8.84], [8.35, 1.34, 5.48]]}}, "density": {"method": "The volume that VASP's r²SCAN+rVV10 gave after the learned potential's quench.", "known_error": "It was about 4% under the measured density in 32 chalcogenide glasses and films.", "g_per_cm3": 5.68}, "thermal_conductivity": {"method": "Calculated by the harmonic theory of Allen and Feldman, in r²SCAN+rVV10 without spin, by our plane-wave PAW DFT code. That relaxed the cell's atoms again at its volume, to 0.003 eV/Å, and found its force constants by perturbation theory, at 300 eV and Γ. They were interpolated to 4×4×4 wavevectors, with the long-ranged forces of the Born charges. A mode's diffusivity sums its couplings to the others by the heat flux, and we gave that sum's delta function a Gaussian's standard deviation of 0.29 meV, which is four spacings of the lower half of the modes. The modes have Bose–Einstein statistics, and the structure is frozen at every temperature. Anharmonicity, the long free paths of sound waves, any electrons' heat and a film's interfaces are left out.", "known_error": "It usually reads low, and it failed its check on changes. For about 35 chalcogenide glasses and films at room temperature, it gave a median of about 0.75 of the measured value, and 0.6 to 1.15 for eight in ten. Most bulk selenides read about 0.7, as did Ge₂Sb₂Te₅, the best-measured film, while one laboratory's films and two Te-rich glasses mostly read high. It followed the changes among bulk Ge–Ga–Se glasses, but among like tellurides it did worse than assuming none. Other temperatures are unchecked, and many such glasses soften or crystallise below 600 K.", "at_300_k_w_per_m_k": 0.151, "along_x_y_and_z_at_300_k_w_per_m_k": [0.157, 0.149, 0.146], "by_temperature_w_per_m_k": {"100 K": 0.142, "150 K": 0.147, "200 K": 0.149, "250 K": 0.15, "300 K": 0.151, "400 K": 0.151, "500 K": 0.151, "600 K": 0.152}}, "dielectric_response": {"method": "Perturbation theory in r²SCAN+rVV10 by our DFT code, on one shifted k-point, with the ions' part from the harmonic modes at Γ. One soft mode can dominate that part in a cell.", "known_error": "These weren't checked against measurements, and defect levels in a quenched cell's gap can inflate them. In 99 chalcogenide cells the electronic constant was a median 6% above that of a method in VASP, and the static one 9%. In this cell, the program warned that the k-points may be too few for this response.", "electronic_dielectric_constant": 22.0, "static_dielectric_constant": 58.3, "mean_born_charges_e": {"Ge": 2.47, "Sb": 3.36, "Te": -1.36}}, "notes_on_the_results": {"remarks": ["2 of the 6 melts showed Bragg peaks at first, and ended amorphous only when cooled again, faster.", "1 of the 6 melts ended with crystallites or stacked layers, and is left out."]}, "run_times": ["r²SCAN+rVV10 relaxation, perturbation theory with a field and Allen–Feldman sums in our DFT code (98 atoms): 959 s on 16 vCPUs (AMD EPYC)."]}